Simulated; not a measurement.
{"formula": "Sr2CuWO6", "space_group": "I4/mmm", "property": "magnetic ground state among collinear orders", "method": {"name": "r²SCAN+U (U = 3 eV on Cu and 3 eV on W)", "program": "dft", "known_error": "It can choose the wrong order, or give one to a crystal that really has none, and on three antiferromagnets of divalent Cu in our tests, r²SCAN with a U made the strongest coupling 1.3 to 1.9 times the measured one. Its competing phases and elements may have used any of our builds. Put on one zero, their energies agreed within 0.13 meV per atom in nine of ten, but about one magnetic run in fifty ended in another state."}, "notes": ["The moments are spins alone, and a site's is that within a sphere whose radius is about 0.4 of its atom's shortest bond.", "A label such as O2 counts that element's sites, in the structure's order.", "The values with spin–orbit coupling rest on a further run, with no atom moved and the spins started along c. All the others leave it out.", "In our tests on ten oxides and oxychlorides of divalent Cu, the gap in r²SCAN with a U missed measured ones by 0.4 eV on average, and was from 1.0 too narrow to 0.4 too wide.", "With a U, an order of the d orbitals can distort a crystal far more than it really does."], "caution": "Some of these results are doubtful; see the notes after them.", "structure": {"cell": {"a": 5.471, "c": 8.362}, "sites": [["Sr", "4d", 0, 0.5, 0.25], ["Cu", "2a", 0, 0, 0], ["W", "2b", 0, 0, 0.5], ["O", "4e", 0, 0, 0.2715], ["O", "8h", 0.2532, 0.2532, 0]], "relaxed_in": "r²SCAN+U (U = 3 eV on Cu and 3 eV on W)", "starting_structure": "a calculated one from the Materials Project"}, "values": {"magnetic_order": "antiferromagnetic", "kind_of_order_is_decided_in_this_method": true, "net_moment_μB_per_formula_unit": 0.0, "site_moments_μB": {"Cu": [0.74, -0.74], "O2": [0.04, -0.04]}, "with_spin_orbit": {"sizes_of_spin_moments_μB": {"Cu": 0.74}}, "without_it_on_the_same_k_points": {"sizes_of_spin_moments_μB": {"Cu": 0.74}}, "list_of_orders": [{"order": "the ground state's order (spins opposed in half of the Cu–Cu pairs at 5.47 Å and half at 5.70 Å)", "energy_meV_per_magnetic_atom": -19.1}, {"order": "spins opposed in all of the Cu–Cu pairs at 5.47 Å and half at 5.70 Å", "energy_meV_per_magnetic_atom": -0.4}, {"order": "parallel spins", "energy_meV_per_magnetic_atom": 0}, {"order": "spins opposed in none of the Cu–Cu pairs at 5.47 Å and all at 5.70 Å", "energy_meV_per_magnetic_atom": 0.0}]}, "ground_state": {"method": "r²SCAN+U", "program": "dft", "energy_above_hull_meV_per_atom": 24}, "notes_on_the_results": {"notes": ["By their coarse meshes of k-points, the list's energies can be several meV off.", "The crystal's relaxation began in space group Fm-3m with 10 atoms in the primitive cell, and didn't keep that symmetry.", "Another structure of this formula, a measured one (COD 1533206) in space group I4/m, lies 13 meV per atom below the crystal.", "Spins are opposed in half of the Cu–Cu pairs at 5.47 Å and in half at 5.70 Å. The spins form alternating (0 1 −1) layers, 4.6 Å apart. In the usual cubic axes of the undistorted crystal, they are (111) layers.", "This is the lowest state found from five collinear starts. The list's distances and energies, per Cu, are from rougher runs with fewer k-points, on the structure relaxed from parallel spins. With the full k-points, and relaxed only where that promised a gain, this state lies 19.2 meV per Cu below parallel spins. Relaxing this order promised next to no gain, so its structure is the one to which the parallel start relaxed. The list leaves out the state without moments, which lies at +614.", "The electrons with a U may settle in several states, and this is the lowest that a search found in this cell. The orbitals with a U have less symmetry than the starting structure, and the atoms were free to follow. A run that starts from free atoms' orbitals, with high parallel spins, ends instead in a metal. That lies 29 meV per atom above the lowest state that a search of the orbitals finds, with both on a starting guess that a learned potential had relaxed and DFT hadn't."]}}